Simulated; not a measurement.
{"formula": "NbPd9Bi2", "space_group": "P4/mmm", "property": "plasma frequency and Fermi velocity", "method": {"name": "r²SCAN", "program": "The DFT code and BoltzTraP2 26.3.1", "known_error": "In our tests on 28 metals, its plasma frequencies missed the measured ones by 13% in the median and were mostly too high, most of all in the magnets Fe and FeSn, at 1.7 and 2.6 times the measured."}, "notes": ["BoltzTraP2 interpolated the bands from 1656 irreducible k-points. The sums over the Fermi surface are at 300 K, without spin–orbit coupling. The plasma frequency is Drude's, unscreened. All electrons are taken to have one mean free path λ, which isn't calculated. Correlations that make electrons heavier are left out."], "values": {"plasma_frequency_eV": 3.03, "rms_fermi_velocity_1e5_m_per_s": 3.21, "resistivity_times_mean_free_path_1e-16_ohm_m2": 19.8, "lowest_plasma_frequency_eV": 2.54, "highest_plasma_frequency_eV": 3.24, "resistivity_times_mean_free_path_along_best_axis_1e-16_ohm_m2": 17.2, "resistivity_times_mean_free_path_along_worst_axis_1e-16_ohm_m2": 28.3}, "structure": {"cell": {"a": 3.999, "c": 12.567}, "sites": [["Nb", "1a", 0, 0, 0], ["Pd", "1c", 0.5, 0.5, 0], ["Pd", "2e", 0, 0.5, 0.5], ["Pd", "2h", 0.5, 0.5, 0.3131], ["Pd", "4i", 0, 0.5, 0.1487], ["Bi", "2g", 0, 0, 0.3365]], "relaxed_in": "r²SCAN", "starting_structure": "a calculated one from the Alexandria database"}, "ground_state": {"method": "r²SCAN", "program": "dft", "energy_above_hull_meV_per_atom": 35, "magnetic_order": "none"}, "notes_on_the_results": {"notes": ["The plasma frequency is 3.24 eV in the ab plane and 2.54 along c, with a root mean square of 3.03. On their own k-mesh, these sums have 0.57 states per eV and atom at the Fermi level.", "The resistivity times λ is 17.2 × 10⁻¹⁶ Ω m² in the ab plane and 28.3 along c, with a harmonic mean of 19.8."]}, "run_times": {"this_property": ["r²SCAN single point with band energies (12 atoms, 256 k-points, bands at 50 k-points): 19 s on 4 vCPUs (AMD EPYC).", "r²SCAN single point with band energies, 9 runs (12 atoms, 256 k-points): from 11 s (bands at 112 k-points) to 53 s (bands at 320 k-points) on 16 vCPUs, summing to 3.9 min.", "BoltzTraP2, band interpolation and Boltzmann transport, 5 runs (12 atoms, 7 bands): from 3 s (50 irreducible k-points) to 23 s (1,656 irreducible k-points) on 4 vCPUs, summing to 42 s.", "Together these used 66 vCPU-minutes."]}}